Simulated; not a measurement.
{"formula": "SrLuIO6", "space_group": "P-31c", "property": "spin–orbit splittings at the band edges", "method": {"name": "r²SCAN with spin–orbit coupling", "program": "dft", "known_error": "In our tests on 11 semiconductors with no atom heavier than tellurium, r²SCAN's split-off energies were typically 5% under the measured ones (in Carrier and Wei, arXiv:cond-mat/0403409), while its gaps are usually too narrow, and its spin splittings have had only one test against measurement (Sakano et al., arXiv:1205.3005)."}, "notes": ["The bands, and so the gap, were made self-consistent with spin–orbit coupling, with no atom moved.", "The crystal has an inversion, which with time reversal keeps every level twofold, so no band's spins are split.", "r²SCAN puts lutetium's filled 4f level too high, so it may form the valence top here or mix into it, where a real crystal's doesn't.", "The remaining notes are on the crystal's structure and ground state.", "The gap in r²SCAN is typically 20 to 30% too narrow, by our tests."], "values": {"r²SCAN_gap_without_the_coupling_eV": 3.16, "r²SCAN_gap_with_the_coupling_eV": 3.09, "valence_top_at": "M", "conduction_bottom_at": "Γ", "valence_spin_splitting_meV": 0, "valence_spin_splitting_coefficient_α_eV_Å": 0, "conduction_spin_splitting_meV": 0, "conduction_spin_splitting_coefficient_α_eV_Å": 0}, "structure": {"cell": {"a": 5.527, "c": 10.245}, "sites": [["Sr", "2b", 0, 0, 0], ["Lu", "2c", "1/3", "2/3", 0.25], ["I", "2d", "2/3", "1/3", 0.25], ["O", "12i", 0.0443, 0.3951, 0.6454]], "relaxed_in": "r²SCAN", "starting_structure": "a guess, made by putting other elements into another crystal's structure, and relaxing or resizing it with learned potentials"}, "ground_state": {"method": "r²SCAN", "program": "dft", "energy_above_hull_meV_per_atom": 0, "magnetic_order": "none"}, "notes_on_the_results": {"notes": ["Without the coupling, neither edge is a threefold level that lies clear of the other bands, so no split-off energy is given."]}, "run_times": {"this_property": ["r²SCAN+SOC single point with band energies (18 atoms, 48 k-points, with a search for the band edges over many further k-points): 26 s on 16 vCPUs (Intel Xeon)."]}}